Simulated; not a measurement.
{"formula": "Ag2SiF8", "space_group": "C2/m", "property": "Bader charges", "method": {"name": "r²SCAN, with Bader's analysis of the density", "program": "our DFT code", "known_error": "In our tests on over 100 crystals, our DFT code's and VASP's mean charges of an element differed by 0.01 e in the median, and by about 0.3 e at most, in perchlorates, where our DFT code's match a calculation with all the electrons."}, "notes": ["Sites are numbered by element in the order of the structure's list, and are given only where an element's atoms differ by 0.05 e or more.", "A Bader charge is not an oxidation state: in a salt it's usually smaller, and in an alloy it also counts how the atoms share the space.", "Our own script averages the atoms' charges, and gives any maximum of the density on a bond between two like atoms of a non-metal or metalloid to those atoms.", "The remaining notes are on the crystal's structure and ground state.", "r²SCAN can choose the wrong magnetic order, or give one to a crystal that really has none."], "caution": "The crystal's structure or ground state is in some doubt; see the notes after the results.", "structure": {"cell": {"a": 8.757, "b": 6.974, "c": 4.58, "beta": 92.4}, "sites": [["Ag", "4i", 0.3584, 0, 0.7468], ["Si", "2a", 0, 0, 0], ["F", "4i", 0.1208, 0, 0.7121], ["F", "4i", 0.4088, 0, 0.2575], ["F", "8j", 0.1095, 0.1689, 0.1657]], "relaxed_in": "r²SCAN", "starting_structure": "a calculated one from the Alexandria database"}, "values": {"mean_charges_e": {"Ag": 1.33, "Si": 3.42, "F": -0.76}, "charges_of_unlike_sites_e": {"F1": -0.77, "F2": -0.6, "F3": -0.84}, "mean_basin_volumes_Å3": {"Ag": 15.7, "Si": 2.3, "F": 13.2}}, "ground_state": {"method": "r²SCAN", "program": "our DFT code", "energy_above_hull_meV_per_atom": 42, "magnetic_order": "antiferromagnetic"}, "notes_on_the_results": {"notes": ["The remaining notes are on the crystal's structure and ground state.", "Without a U, the gap in r²SCAN of a compound with moments on an open d shell can be several times too narrow."]}, "run_times": {"this_property": ["Our DFT code, r²SCAN single point with Bader charges (22 atoms, 144 k-points, spin-polarised): 28 s on 16 vCPUs (AMD EPYC)."]}}